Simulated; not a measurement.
{"material": "amorphous Nb₀.₆Ba₀.₄O₁.₃₈N₀.₃₅ on InGaSb₂", "family": "amorphous insulators on silicon, germanium and other cubic channels", "design": {"channel": "InGaSb2", "host": "Nb", "guest": "Ba", "share": 0.4, "nitrogen": 0.2}, "what": "one periodic stack of amorphous Nb₀.₆Ba₀.₄O₁.₃₈N₀.₃₅ and InGaSb₂(001), with two interfaces", "formula": "Ba23Ga24In24Nb35N23O88Sb40", "method": "A stack is periodic, with two abrupt interfaces on InGaSb₂(001), and has no native oxide, interlayer, hydrogen or fixed charge. Both of the channel's faces end in Ga and In. The insulator has just enough extra anions to take the electrons of the faces' cut bonds. The channel is an unstrained, ordered cell of eight atoms, and not a random alloy. The insulator was melted and quenched between the faces by the learned potential PET-MAD, with every mass set to 25 u, under restraints that keep the channel whole, its back bonds free of anions, the anions apart and the film unpolarised. Then r²SCAN relaxed it for up to about eight steps at one k-point, with the channel's inner planes held, and lined up the two sides by the potentials at their atoms. The insulator's edges are medians over 6 cells of the glass alone, which PET-MAD quenched and r²SCAN relaxed. They are from PBE0 with 1/ε∞ of exact exchange, in one snapshot of PET-MAD's zero-point and 300 K vibrations. The channel's edges are HSE06's at r²SCAN's lattice, with the valence edge raised as spin–orbit coupling raises r²SCAN's. The code is our DFT code, but for the channel's lattice and spin–orbit shift and the glass's ε∞, which are VASP's.", "check_against_measurements": {"summary": "This method failed its check, against internal photoemission from one group on 12 channels and photoemission from seven groups on silicon. Between channels, a change in the insulator's conduction edge over the channel's valence edge was 0.68 eV off (root mean square), where 0.5 was allowed and predicting no change gives 0.70. A change of insulator was 0.69 eV off for electrons, against 0.64, and 0.87 for holes, against 0.92. Without silica, both were about twice as far off as predicting no change. Against internal photoemission, the conduction edges of insulators other than silica lay 0.5 eV too low on silicon, on average, and 0.5 eV too high on germanium. Barriers for holes were 0.7 eV too high on average, and Al₂O₃'s and HfO₂'s on silicon 0.9 to 2.3 eV too high. Nine of the alloy channels weren't compared, SiGe among them. The channel's gap, which the barrier for electrons subtracts, is unchecked, as are the density, the permittivity and the bonds.", "properties": {}}, "caveats": ["The potential feels no long-range field, and it sets where the ions near the interface end up, and so the interface's dipole. Melting eight pairs again in r²SCAN moved their mean barriers by up to 0.7 eV, and the standard errors leave that out.", "A stack has a gap if r²SCAN gives it over 0.3 eV at its one k-point. The others are averaged in, and the mean is unsound if they are the majority.", "By our own rule, a cell is partly crystallised if its cations' strongest Bragg peak is over half a perfect crystal's. Glassy ones have 0.15 to 0.4 of it, and some lie between.", "The hybrid's gaps of these glasses can miss those of real films by about 2 eV either way. Silica's is 9.9 eV against a measured 8.9 (Afanas'ev and Stesmans, 2000)."], "caution": "Some of these results are doubtful; see the notes after them.", "this_stack": {"electron_barrier_ev": 1.409, "hole_barrier_ev": 3.133, "r2scan_gap_at_one_k_point_ev": 0.891}, "mean_of_all_stacks": {"electron_barrier_ev": 1.633, "hole_barrier_ev": 2.907, "percent_with_a_gap": 90.0}, "partly_crystallised": false, "strongest_bragg_peak_of_the_cations": 0.148, "mean_atom_of_the_channel_faces": {"bonds_to_insulator_anions": 2.062, "bonds_to_insulator_cations": 0.0, "bonds_along_the_face": 0.0, "share_with_under_four_bonds": 0.062}, "largest_force_left_ev_angstrom": 0.338, "quench_ps": 13.8, "structure_from_learned_potential": {"lattice_angstrom": [[12.697, 0.0, 0.0], [0.0, 12.697, 0.0], [0.0, 0.0, 37.467]], "sites_fractional": [["Ga", 0.029, 0.9904, 0.4228], ["In", 0.2263, 0.2171, 0.4278], ["Ga", 0.0203, 0.5178, 0.4239], ["In", 0.2286, 0.6813, 0.4302], ["Ga", 0.5443, 0.0424, 0.4152], ["In", 0.7151, 0.2299, 0.4247], ["Ga", 0.5279, 0.5105, 0.4187], ["In", 0.7182, 0.7233, 0.4294], ["Sb", 0.1219, 0.3728, 0.3834], ["Sb", 0.379, 0.1247, 0.3813], ["Sb", 0.131, 0.8526, 0.383], ["Sb", 0.39, 0.6278, 0.382], ["Sb", 0.6208, 0.3698, 0.3769], ["Sb", 0.8888, 0.127, 0.3863], ["Sb", 0.6191, 0.8705, 0.3818], ["Sb", 0.8778, 0.6278, 0.3847], ["Ga", 0.9982, 0.2515, 0.3413], ["In", 0.2461, 0.9933, 0.34], ["Ga", 0.9979, 0.7515, 0.3406], ["In", 0.2524, 0.4986, 0.34], ["Ga", 0.4944, 0.2477, 0.3381], ["In", 0.7567, 0.004, 0.3412], ["Ga", 0.5009, 0.7545, 0.3384], ["In", 0.7546, 0.5039, 0.3387], ["Sb", 0.1164, 0.125, 0.2965], ["Sb", 0.3836, 0.375, 0.2965], ["Sb", 0.1164, 0.625, 0.2965], ["Sb", 0.3836, 0.875, 0.2965], ["Sb", 0.6164, 0.125, 0.2965], ["Sb", 0.8836, 0.375, 0.2965], ["Sb", 0.6164, 0.625, 0.2965], ["Sb", 0.8836, 0.875, 0.2965], ["Ga", 0.0, 0.0, 0.2542], ["In", 0.25, 0.25, 0.2542], ["Ga", 0.0, 0.5, 0.2542], ["In", 0.25, 0.75, 0.2542], ["Ga", 0.5, 0.0, 0.2542], ["In", 0.75, 0.25, 0.2542], ["Ga", 0.5, 0.5, 0.2542], ["In", 0.75, 0.75, 0.2542], ["Sb", 0.1164, 0.375, 0.2118], ["Sb", 0.3836, 0.125, 0.2118], ["Sb", 0.1164, 0.875, 0.2118], ["Sb", 0.3836, 0.625, 0.2118], ["Sb", 0.6164, 0.375, 0.2118], ["Sb", 0.8836, 0.125, 0.2118], ["Sb", 0.6164, 0.875, 0.2118], ["Sb", 0.8836, 0.625, 0.2118], ["Ga", 0.0, 0.25, 0.1694], ["In", 0.25, 0.0, 0.1694], ["Ga", 0.0, 0.75, 0.1694], ["In", 0.25, 0.5, 0.1694], ["Ga", 0.5, 0.25, 0.1694], ["In", 0.75, 0.0, 0.1694], ["Ga", 0.5, 0.75, 0.1694], ["In", 0.75, 0.5, 0.1694], ["Sb", 0.1164, 0.125, 0.1271], ["Sb", 0.3836, 0.375, 0.1271], ["Sb", 0.1164, 0.625, 0.1271], ["Sb", 0.3836, 0.875, 0.1271], ["Sb", 0.6164, 0.125, 0.1271], ["Sb", 0.8836, 0.375, 0.1271], ["Sb", 0.6164, 0.625, 0.1271], ["Sb", 0.8836, 0.875, 0.1271], ["Ga", 0.9968, 0.0022, 0.0864], ["In", 0.2577, 0.2438, 0.084], ["Ga", 0.0028, 0.4998, 0.0873], ["In", 0.237, 0.7607, 0.0834], ["Ga", 0.4952, 0.0063, 0.0816], ["In", 0.7402, 0.2547, 0.0829], ["Ga", 0.5029, 0.5001, 0.0841], ["In", 0.7466, 0.7523, 0.0835], ["Sb", 0.1235, 0.3813, 0.047], ["Sb", 0.3685, 0.1223, 0.0339], ["Sb", 0.1026, 0.8928, 0.0384], ["Sb", 0.3785, 0.6281, 0.046], ["Sb", 0.6016, 0.3706, 0.0363], ["Sb", 0.8771, 0.12, 0.0452], ["Sb", 0.6216, 0.886, 0.0403], ["Sb", 0.8812, 0.6124, 0.045], ["Ga", 0.9965, 0.2583, 0.0109], ["In", 0.1795, 0.0664, 0.9874], ["Ga", 0.9538, 0.7682, 0.0031], ["In", 0.281, 0.4733, 0.0035], ["Ga", 0.4554, 0.2714, 0.989], ["In", 0.7798, 0.9793, 0.9943], ["Ga", 0.4769, 0.775, 0.0068], ["In", 0.7783, 0.4588, 0.001], ["O", 0.0676, 0.1834, 0.9759], ["Nb", 0.0076, 0.8298, 0.7578], ["Ba", 0.9281, 0.5312, 0.5734], ["O", 0.2527, 0.5753, 0.7557], ["Nb", 0.4826, 0.9934, 0.5684], ["Ba", 0.7876, 0.0443, 0.7449], ["N", 0.5057, 0.5976, 0.6049], ["O", 0.9021, 0.1523, 0.7007], ["O", 0.6869, 0.7316, 0.7494], ["Nb", 0.6511, 0.4734, 0.4876], ["O", 0.0826, 0.5806, 0.6502], ["O", 0.1313, 0.7723, 0.7739], ["N", 0.7075, 0.8198, 0.4761], ["N", 0.5326, 0.2361, 0.7442], ["Nb", 0.8171, 0.7175, 0.9374], ["Ba", 0.2176, 0.7444, 0.9599], ["O", 0.4494, 0.8525, 0.5484], ["O", 0.6574, 0.3842, 0.7968], ["N", 0.3196, 0.4465, 0.529], ["O", 0.8588, 0.145, 0.5776], ["Nb", 0.5329, 0.3222, 0.7865], ["O", 0.7937, 0.5596, 0.955], ["Nb", 0.0104, 0.1147, 0.669], ["Nb", 0.9908, 0.8956, 0.9313], ["O", 0.8426, 0.5978, 0.7114], ["O", 0.5923, 0.0353, 0.5974], ["O", 0.0911, 0.5222, 0.5281], ["O", 0.8957, 0.9939, 0.9515], ["O", 0.5736, 0.0159, 0.7327], ["Ba", 0.8781, 0.2064, 0.9338], ["O", 0.8802, 0.8567, 0.5312], ["Ba", 0.4313, 0.6108, 0.7184], ["O", 0.0695, 0.6905, 0.5737], ["Nb", 0.3978, 0.9465, 0.943], ["O", 0.0476, 0.4012, 0.7495], ["Ba", 0.0104, 0.7158, 0.8554], ["O", 0.9016, 0.3501, 0.987], ["Nb", 0.9751, 0.2844, 0.7296], ["N", 0.3369, 0.8606, 0.9054], ["O", 0.3389, 0.5204, 0.6622], ["Nb", 0.814, 0.4838, 0.8983], ["O", 0.4673, 0.8159, 0.4831], ["O", 0.035, 0.1511, 0.6216], ["N", 0.513, 0.3531, 0.8723], ["N", 0.915, 0.7519, 0.7871], ["Nb", 0.5577, 0.6213, 0.9292], ["N", 0.1467, 0.1856, 0.7507], ["Nb", 0.4695, 0.0863, 0.7547], ["O", 0.1294, 0.5905, 0.817], ["Nb", 0.3986, 0.8477, 0.8046], ["O", 0.6896, 0.1156, 0.8929], ["O", 0.2838, 0.6876, 0.5319], ["O", 0.1183, 0.9502, 0.949], ["O", 0.9177, 0.3175, 0.5321], ["O", 0.4528, 0.1047, 0.5387], ["O", 0.0684, 0.2554, 0.6869], ["O", 0.5085, 0.4768, 0.9435], ["Nb", 0.8638, 0.3955, 0.4922], ["O", 0.4959, 0.4366, 0.4622], ["O", 0.3468, 0.3536, 0.9747], ["Ba", 0.0023, 0.1353, 0.4934], ["O", 0.4556, 0.7685, 0.6688], ["O", 0.9248, 0.9846, 0.6565], ["O", 0.8552, 0.3597, 0.7192], ["Nb", 0.2414, 0.6576, 0.7974], ["Ba", 0.3, 0.2385, 0.5473], ["O", 0.0388, 0.7871, 0.7085], ["O", 0.1081, 0.1261, 0.8275], ["N", 0.7279, 0.3419, 0.4749], ["O", 0.2211, 0.6711, 0.8922], ["O", 0.5277, 0.6832, 0.9727], ["Nb", 0.8303, 0.9212, 0.4903], ["Ba", 0.641, 0.1627, 0.514], ["O", 0.0023, 0.9761, 0.7684], ["O", 0.461, 0.1124, 0.8903], ["N", 0.3628, 0.0849, 0.7204], ["Ba", 0.0534, 0.7576, 0.5025], ["N", 0.6493, 0.6532, 0.6775], ["O", 0.389, 0.75, 0.7688], ["N", 0.6174, 0.117, 0.4473], ["O", 0.3673, 0.3719, 0.6063], ["Ba", 0.8547, 0.4176, 0.7918], ["Nb", 0.3366, 0.7407, 0.8746], ["O", 0.4704, 0.2014, 0.8118], ["N", 0.2341, 0.5517, 0.5953], ["O", 0.4388, 0.427, 0.7813], ["N", 0.5854, 0.4673, 0.5332], ["Nb", 0.4636, 0.2986, 0.7012], ["O", 0.2755, 0.5287, 0.4545], ["Nb", 0.2234, 0.5517, 0.5432], ["Ba", 0.0164, 0.5103, 0.9581], ["Nb", 0.7646, 0.782, 0.7901], ["Nb", 0.763, 0.7126, 0.7037], ["O", 0.4896, 0.8014, 0.8396], ["O", 0.2988, 0.2688, 0.865], ["O", 0.0783, 0.6329, 0.4458], ["O", 0.6326, 0.5821, 0.4478], ["N", 0.9521, 0.9302, 0.4621], ["O", 0.0376, 0.9021, 0.8842], ["O", 0.4206, 0.9945, 0.7925], ["Ba", 0.1868, 0.9538, 0.6034], ["O", 0.813, 0.0603, 0.5042], ["O", 0.7144, 0.717, 0.8296], ["O", 0.6745, 0.7254, 0.9208], ["Nb", 0.6021, 0.1129, 0.9303], ["O", 0.6492, 0.5241, 0.8981], ["Ba", 0.7771, 0.9518, 0.588], ["Nb", 0.5853, 0.3736, 0.917], ["N", 0.274, 0.8126, 0.8292], ["O", 0.2528, 0.1793, 0.6575], ["Nb", 0.5573, 0.7155, 0.6407], ["Nb", 0.2366, 0.1609, 0.705], ["O", 0.2458, 0.7702, 0.6232], ["O", 0.3785, 0.0003, 0.603], ["O", 0.743, 0.9208, 0.8005], ["O", 0.3451, 0.611, 0.8297], ["Ba", 0.2005, 0.0252, 0.88], ["O", 0.8467, 0.8282, 0.9061], ["Nb", 0.9709, 0.2334, 0.578], ["Nb", 0.4345, 0.2274, 0.8622], ["N", 0.5401, 0.2519, 0.9458], ["Ba", 0.1626, 0.3685, 0.6399], ["O", 0.5085, 0.2155, 0.6665], ["Ba", 0.3133, 0.4669, 0.9066], ["Nb", 0.1409, 0.6765, 0.6166], ["Nb", 0.3456, 0.4242, 0.4783], ["O", 0.8905, 0.6199, 0.9024], ["O", 0.6251, 0.7017, 0.5403], ["O", 0.8327, 0.7657, 0.6573], ["O", 0.2115, 0.5416, 0.9593], ["O", 0.9596, 0.422, 0.4562], ["O", 0.2398, 0.912, 0.5335], ["Ba", 0.0683, 0.5817, 0.7175], ["O", 0.627, 0.9459, 0.5327], ["O", 0.2499, 0.7925, 0.4713], ["O", 0.8066, 0.4863, 0.8502], ["Ba", 0.4912, 0.005, 0.6603], ["N", 0.9351, 0.2102, 0.7742], ["O", 0.7017, 0.1036, 0.9665], ["O", 0.7289, 0.5417, 0.5943], ["Ba", 0.5615, 0.5735, 0.8352], ["O", 0.1166, 0.0981, 0.4411], ["O", 0.0417, 0.8066, 0.6356], ["N", 0.4538, 0.6504, 0.8965], ["O", 0.0929, 0.1893, 0.5537], ["N", 0.9941, 0.7526, 0.9535], ["Ba", 0.6652, 0.8871, 0.873], ["O", 0.9317, 0.403, 0.9075], ["O", 0.8516, 0.8507, 0.7203], ["O", 0.8113, 0.7942, 0.9834], ["Ba", 0.2298, 0.3708, 0.7809], ["Nb", 0.9483, 0.844, 0.6708], ["O", 0.9768, 0.3581, 0.6049], ["O", 0.7339, 0.3533, 0.9191], ["Nb", 0.0549, 0.1191, 0.7827], ["O", 0.3032, 0.0601, 0.9466], ["N", 0.2907, 0.2896, 0.4733], ["O", 0.534, 0.4239, 0.6979], ["N", 0.3827, 0.8653, 0.983], ["Nb", 0.3285, 0.8174, 0.5134], ["N", 0.7914, 0.5178, 0.5056], ["Nb", 0.5923, 0.8202, 0.5099], ["O", 0.3128, 0.3032, 0.7131], ["O", 0.122, 0.0442, 0.69], ["Nb", 0.6139, 0.5737, 0.5671], ["Ba", 0.7277, 0.4523, 0.6727], ["O", 0.5494, 0.9705, 0.9348], ["Nb", 0.3724, 0.5111, 0.6154], ["O", 0.6212, 0.8278, 0.6212]]}, "structure_after_r2scan": {"lattice_angstrom": [[12.697, 0.0, 0.0], [0.0, 12.697, 0.0], [0.0, 0.0, 37.467]], "sites_fractional": [["Ga", 0.0383, 0.9903, 0.4211], ["In", 0.2385, 0.2168, 0.4262], ["Ga", 0.0254, 0.5134, 0.423], ["In", 0.2357, 0.6737, 0.428], ["Ga", 0.5497, 0.0404, 0.4153], ["In", 0.7219, 0.2269, 0.4236], ["Ga", 0.5365, 0.5097, 0.4181], ["In", 0.7264, 0.729, 0.4297], ["Sb", 0.1268, 0.3702, 0.3831], ["Sb", 0.3863, 0.123, 0.3804], ["Sb", 0.1357, 0.8489, 0.3821], ["Sb", 0.3978, 0.6244, 0.3813], ["Sb", 0.6257, 0.3681, 0.3766], ["Sb", 0.8953, 0.1262, 0.386], ["Sb", 0.62, 0.8685, 0.3823], ["Sb", 0.883, 0.6285, 0.3856], ["Ga", 0.0005, 0.2525, 0.3403], ["In", 0.248, 0.9938, 0.3398], ["Ga", 0.9997, 0.7523, 0.3399], ["In", 0.2545, 0.4991, 0.3397], ["Ga", 0.4965, 0.2494, 0.3375], ["In", 0.7574, 0.0038, 0.3415], ["Ga", 0.5028, 0.7555, 0.3377], ["In", 0.7576, 0.5064, 0.3389], ["Sb", 0.1164, 0.125, 0.2965], ["Sb", 0.3836, 0.375, 0.2965], ["Sb", 0.1164, 0.625, 0.2965], ["Sb", 0.3836, 0.875, 0.2965], ["Sb", 0.6164, 0.125, 0.2965], ["Sb", 0.8836, 0.375, 0.2965], ["Sb", 0.6164, 0.625, 0.2965], ["Sb", 0.8836, 0.875, 0.2965], ["Ga", 0.0, 0.0, 0.2542], ["In", 0.25, 0.25, 0.2542], ["Ga", 0.0, 0.5, 0.2542], ["In", 0.25, 0.75, 0.2542], ["Ga", 0.5, 0.0, 0.2542], ["In", 0.75, 0.25, 0.2542], ["Ga", 0.5, 0.5, 0.2542], ["In", 0.75, 0.75, 0.2542], ["Sb", 0.1164, 0.375, 0.2118], ["Sb", 0.3836, 0.125, 0.2118], ["Sb", 0.1164, 0.875, 0.2118], ["Sb", 0.3836, 0.625, 0.2118], ["Sb", 0.6164, 0.375, 0.2118], ["Sb", 0.8836, 0.125, 0.2118], ["Sb", 0.6164, 0.875, 0.2118], ["Sb", 0.8836, 0.625, 0.2118], ["Ga", 0.0, 0.25, 0.1694], ["In", 0.25, 0.0, 0.1694], ["Ga", 0.0, 0.75, 0.1694], ["In", 0.25, 0.5, 0.1694], ["Ga", 0.5, 0.25, 0.1694], ["In", 0.75, 0.0, 0.1694], ["Ga", 0.5, 0.75, 0.1694], ["In", 0.75, 0.5, 0.1694], ["Sb", 0.1164, 0.125, 0.1271], ["Sb", 0.3836, 0.375, 0.1271], ["Sb", 0.1164, 0.625, 0.1271], ["Sb", 0.3836, 0.875, 0.1271], ["Sb", 0.6164, 0.125, 0.1271], ["Sb", 0.8836, 0.375, 0.1271], ["Sb", 0.6164, 0.625, 0.1271], ["Sb", 0.8836, 0.875, 0.1271], ["Ga", 0.9995, 0.9998, 0.0866], ["In", 0.262, 0.2401, 0.0836], ["Ga", 0.0044, 0.4988, 0.0874], ["In", 0.2387, 0.759, 0.0831], ["Ga", 0.4975, 0.0047, 0.0804], ["In", 0.7384, 0.2549, 0.0826], ["Ga", 0.5041, 0.4976, 0.0834], ["In", 0.7477, 0.751, 0.0835], ["Sb", 0.1259, 0.3787, 0.0474], ["Sb", 0.3703, 0.1193, 0.0312], ["Sb", 0.102, 0.8887, 0.0375], ["Sb", 0.3815, 0.6268, 0.0453], ["Sb", 0.6016, 0.3664, 0.0334], ["Sb", 0.8817, 0.1228, 0.0469], ["Sb", 0.6245, 0.8828, 0.0386], ["Sb", 0.882, 0.6088, 0.0449], ["Ga", 1.0, 0.2562, 0.0105], ["In", 0.1806, 0.0597, 0.9861], ["Ga", 0.9548, 0.7625, 0.0029], ["In", 0.2818, 0.471, 0.004], ["Ga", 0.4572, 0.2678, 0.9824], ["In", 0.7788, 0.9932, 0.9965], ["Ga", 0.4817, 0.7678, 0.0046], ["In", 0.7806, 0.4552, 0.0007], ["O", 0.0701, 0.1802, 0.9755], ["Nb", 0.9992, 0.8291, 0.761], ["Ba", 0.9487, 0.5276, 0.573], ["O", 0.2592, 0.5772, 0.7528], ["Nb", 0.4784, 0.999, 0.5699], ["Ba", 0.7803, 0.0517, 0.7502], ["N", 0.5243, 0.5887, 0.6057], ["O", 0.9081, 0.1449, 0.7035], ["O", 0.6876, 0.7074, 0.754], ["Nb", 0.6633, 0.4774, 0.4861], ["O", 0.0948, 0.5892, 0.648], ["O", 0.1273, 0.7619, 0.7708], ["N", 0.7207, 0.829, 0.4763], ["N", 0.5202, 0.2461, 0.7604], ["Nb", 0.8157, 0.7087, 0.9379], ["Ba", 0.2217, 0.7446, 0.9591], ["O", 0.4516, 0.8652, 0.5471], ["O", 0.641, 0.4136, 0.7992], ["N", 0.3316, 0.4438, 0.5289], ["O", 0.8605, 0.1521, 0.5822], ["Nb", 0.5242, 0.3319, 0.8061], ["O", 0.7901, 0.5501, 0.9531], ["Nb", 0.0203, 0.116, 0.6718], ["Nb", 0.9851, 0.8912, 0.9317], ["O", 0.8467, 0.5817, 0.718], ["O", 0.5786, 0.0155, 0.6051], ["O", 0.1068, 0.5278, 0.5266], ["O", 0.8915, 0.9896, 0.954], ["O", 0.5695, 0.0238, 0.7507], ["Ba", 0.8876, 0.2028, 0.9329], ["O", 0.8964, 0.8718, 0.5323], ["Ba", 0.4346, 0.6321, 0.7163], ["O", 0.0931, 0.699, 0.5705], ["Nb", 0.4069, 0.9427, 0.9414], ["O", 0.0319, 0.4062, 0.7479], ["Ba", 0.0244, 0.7056, 0.8586], ["O", 0.9038, 0.3466, 0.9865], ["Nb", 0.9654, 0.279, 0.7328], ["N", 0.3418, 0.8522, 0.9054], ["O", 0.3536, 0.5224, 0.661], ["Nb", 0.8259, 0.4777, 0.8962], ["O", 0.4787, 0.8302, 0.4813], ["O", 0.0431, 0.1451, 0.6231], ["N", 0.5282, 0.3395, 0.8638], ["N", 0.9226, 0.753, 0.7953], ["Nb", 0.561, 0.6111, 0.9271], ["N", 0.1359, 0.1894, 0.7544], ["Nb", 0.4627, 0.098, 0.7688], ["O", 0.135, 0.5796, 0.8133], ["Nb", 0.3846, 0.8518, 0.8062], ["O", 0.7024, 0.093, 0.8947], ["O", 0.3077, 0.687, 0.5278], ["O", 0.114, 0.9515, 0.9477], ["O", 0.9276, 0.3174, 0.5331], ["O", 0.4717, 0.1159, 0.5406], ["O", 0.0683, 0.2562, 0.6888], ["O", 0.5165, 0.4635, 0.9381], ["Nb", 0.8728, 0.3934, 0.4918], ["O", 0.507, 0.4363, 0.4618], ["O", 0.3503, 0.3561, 0.9723], ["Ba", 0.0153, 0.1496, 0.4882], ["O", 0.4805, 0.7811, 0.6629], ["O", 0.9333, 0.9807, 0.6608], ["O", 0.8379, 0.3437, 0.7216], ["Nb", 0.2403, 0.6601, 0.7945], ["Ba", 0.3082, 0.2355, 0.5468], ["O", 0.0359, 0.7916, 0.7088], ["O", 0.0978, 0.1355, 0.8321], ["N", 0.7376, 0.3421, 0.4739], ["O", 0.2227, 0.6628, 0.8923], ["O", 0.5287, 0.6709, 0.9707], ["Nb", 0.8449, 0.9311, 0.4908], ["Ba", 0.6528, 0.1654, 0.5123], ["O", 0.004, 0.9743, 0.7733], ["O", 0.4747, 0.0674, 0.8932], ["N", 0.3641, 0.1053, 0.7296], ["Ba", 0.0635, 0.762, 0.4989], ["N", 0.6566, 0.6411, 0.6801], ["O", 0.3765, 0.762, 0.7673], ["N", 0.6264, 0.1129, 0.4471], ["O", 0.3762, 0.3679, 0.6059], ["Ba", 0.8343, 0.4625, 0.7824], ["Nb", 0.3369, 0.7336, 0.8742], ["O", 0.4687, 0.1806, 0.8228], ["N", 0.2541, 0.5592, 0.5932], ["O", 0.4161, 0.4187, 0.7985], ["N", 0.5996, 0.4735, 0.5319], ["Nb", 0.4591, 0.3063, 0.7168], ["O", 0.2845, 0.5251, 0.4554], ["Nb", 0.2403, 0.5554, 0.5407], ["Ba", 0.0194, 0.5084, 0.9598], ["Nb", 0.7724, 0.7855, 0.7902], ["Nb", 0.7662, 0.6966, 0.7092], ["O", 0.4829, 0.8025, 0.8388], ["O", 0.3133, 0.2368, 0.8801], ["O", 0.0861, 0.628, 0.4446], ["O", 0.6413, 0.5846, 0.4465], ["N", 0.9633, 0.9323, 0.4614], ["O", 0.0333, 0.8965, 0.8847], ["O", 0.3869, 0.001, 0.8002], ["Ba", 0.1699, 0.9548, 0.5923], ["O", 0.8292, 0.0731, 0.5013], ["O", 0.7191, 0.7189, 0.8294], ["O", 0.6754, 0.7148, 0.9184], ["Nb", 0.612, 0.1016, 0.9312], ["O", 0.656, 0.5158, 0.8928], ["Ba", 0.7771, 0.9529, 0.5892], ["Nb", 0.5969, 0.3701, 0.9082], ["N", 0.2618, 0.8093, 0.8302], ["O", 0.2704, 0.1796, 0.6642], ["Nb", 0.5801, 0.7066, 0.6396], ["Nb", 0.2388, 0.169, 0.7121], ["O", 0.2455, 0.7853, 0.6251], ["O", 0.3598, 0.0238, 0.5976], ["O", 0.7436, 0.9215, 0.8024], ["O", 0.3466, 0.6203, 0.8273], ["Ba", 0.2003, 0.0155, 0.8807], ["O", 0.8436, 0.8255, 0.9084], ["Nb", 0.981, 0.2277, 0.5782], ["Nb", 0.4476, 0.2014, 0.8745], ["N", 0.5283, 0.2415, 0.9323], ["Ba", 0.1812, 0.3635, 0.6439], ["O", 0.5196, 0.2359, 0.6805], ["Ba", 0.3188, 0.4553, 0.9095], ["Nb", 0.1597, 0.6779, 0.6138], ["Nb", 0.3569, 0.421, 0.4782], ["O", 0.8958, 0.615, 0.903], ["O", 0.6276, 0.708, 0.5368], ["O", 0.839, 0.7609, 0.6661], ["O", 0.2143, 0.5395, 0.9596], ["O", 0.9689, 0.4128, 0.4552], ["O", 0.2415, 0.9095, 0.5279], ["Ba", 0.0781, 0.5857, 0.7162], ["O", 0.6394, 0.954, 0.5342], ["O", 0.2611, 0.7895, 0.4675], ["O", 0.8369, 0.477, 0.8485], ["Ba", 0.4491, 0.0399, 0.6624], ["N", 0.9255, 0.2068, 0.7769], ["O", 0.704, 0.1221, 0.9691], ["O", 0.75, 0.5521, 0.5881], ["Ba", 0.5567, 0.5935, 0.831], ["O", 0.1298, 0.0953, 0.4384], ["O", 0.0368, 0.8068, 0.6293], ["N", 0.456, 0.6428, 0.8949], ["O", 0.0945, 0.1686, 0.5525], ["N", 0.9961, 0.7488, 0.9532], ["Ba", 0.6663, 0.8816, 0.8728], ["O", 0.9409, 0.3991, 0.9094], ["O", 0.8451, 0.8345, 0.7352], ["O", 0.8099, 0.7736, 0.9839], ["Ba", 0.2117, 0.383, 0.7838], ["Nb", 0.9616, 0.8384, 0.6684], ["O", 0.0071, 0.3533, 0.603], ["O", 0.7412, 0.3411, 0.9126], ["Nb", 0.0474, 0.1203, 0.7873], ["O", 0.3078, 0.0515, 0.946], ["N", 0.2999, 0.2869, 0.473], ["O", 0.5228, 0.4361, 0.7136], ["N", 0.3893, 0.8611, 0.9812], ["Nb", 0.3387, 0.8202, 0.5086], ["N", 0.8057, 0.5196, 0.5023], ["Nb", 0.6036, 0.8328, 0.5089], ["O", 0.3025, 0.3165, 0.7194], ["O", 0.1315, 0.0493, 0.6936], ["Nb", 0.6285, 0.5815, 0.5652], ["Ba", 0.7006, 0.428, 0.6797], ["O", 0.5647, 0.962, 0.9427], ["Nb", 0.3875, 0.5075, 0.6144], ["O", 0.6647, 0.7912, 0.6148]]}, "definitions": "The barrier for holes is the channel's valence edge less the insulator's, and that for electrons is the insulator's conduction edge less the channel's. By our own rule, the glass's valence edge passes over one filled level for every 20 anions, which in oxides usually puts it 0.2 to 0.7 eV under the highest, and with nitrogen can put it further. Its conduction edge passes over up to as many empty levels that are spread over fewer than ten atoms.", "notes_on_the_results": {"caveats": ["The channel has next to no gap in this calculation, and any that the real one has would lower the barrier for electrons."]}, "run_times": ["r²SCAN and HSE06 on the channel's crystal in our DFT code (8 atoms): 296 s on 16 vCPUs (Intel Xeon).", "melt, quench and vibrations of the glass with PET-MAD, 6 runs (96 atoms): 869 to 2,609 s each on 4 vCPUs (AMD EPYC, Intel Xeon).", "r²SCAN relaxation of the glass in our DFT code, 6 runs (96 atoms): 337 to 825 s each on 16 vCPUs (AMD EPYC, Intel Xeon).", "levels of the glass in our DFT code, once with HSE06 and twice with dielectric-dependent PBE0, 6 runs (96 atoms): 291 to 549 s each on 16 vCPUs (AMD EPYC).", "melt and quench of the insulator on the channel with PET-MAD, 10 runs (257 atoms): 1,080 to 1,314 s each on 16 vCPUs (AMD EPYC).", "r²SCAN relaxation of the stack in our DFT code, 10 runs (257 atoms): 516 to 877 s each on 16 vCPUs (AMD EPYC, Intel Xeon)."]}